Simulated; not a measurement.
{"formula": "BaCoPuO5", "space_group": "C2/c", "property": "magnetic ground state among collinear orders", "method": {"name": "r²SCAN+U (U = 2.3 eV on Co)", "program": "dft", "known_error": "On oxides and halides with a U in our tests, it told rightly whether a magnet has a net moment or is an antiferromagnet in 158 of 184, missed measured ordered moments by 0.3 μB on average, and gave an order to 10 of 11 that really have none."}, "notes": ["The moments are spins alone, and a site's is that within a sphere whose radius is about 0.4 of its atom's shortest bond.", "A label such as O1 counts that element's sites, in the structure's order.", "The values with spin–orbit coupling rest on a further run, with no atom moved and the spins started along c. All the others leave it out. A small change in an actinide's spin doesn't show that the coupling matters little.", "A partly filled 5f shell has several states in r²SCAN, and a calculation can end in one that is up to 0.1 eV per atom above the lowest, with another gap and another ranking of the magnetic orders.", "The moments on plutonium are the spins alone, without the orbital moment, which opposes the spin and is usually as large or larger. The real moments on plutonium, and their order, may be quite different, or they may vanish.", "r²SCAN puts the filled 5f levels of plutonium too high and the empty ones too low, so the real gap may be much wider than r²SCAN's, as it was by 1.5 to 2 eV in our tests of three dioxides."], "caution": "Some of these results are doubtful; see the notes after them.", "structure": {"cell": {"a": 7.204, "b": 9.79, "c": 7.985, "beta": 113.63}, "sites": [["Ba", "4e", 0, 0.3309, 0.25], ["Co", "4e", 0, 0.6897, 0.25], ["Pu", "4a", 0, 0, 0], ["O", "4e", 0, 0.065, 0.25], ["O", "8f", 0.0917, 0.196, 0.5971], ["O", "8f", 0.206, 0.441, 0.9057]], "relaxed_in": "r²SCAN+U (U = 2.3 eV on Co)", "starting_structure": "a calculated one from the Alexandria database"}, "values": {"magnetic_order": "ferromagnetic", "kind_of_order_is_decided_in_this_method": true, "net_moment_μB_per_formula_unit": 5.0, "magnetisation_T": 0.45, "site_moments_μB": {"Co": 2.44, "Pu": 2.16, "O1": -0.06, "O2": -0.04, "O3": -0.08}, "with_spin_orbit": {"sizes_of_spin_moments_μB": {"Co": 2.44, "Pu": 1.97}, "net_spin_moment_μB_per_formula_unit": 4.87}, "without_it_on_the_same_k_points": {"sizes_of_spin_moments_μB": {"Co": 2.44, "Pu": 2.16}, "net_spin_moment_μB_per_formula_unit": 5.0}, "list_of_orders": [{"order": "parallel spins", "energy_meV_per_magnetic_atom": 0}, {"order": "spins opposed in all of the Co–Pu pairs at 3.63 Å, none at 3.83 Å and none of the Pu–Pu pairs at 3.99 Å", "energy_meV_per_magnetic_atom": 5.9}, {"order": "spins opposed in half of the Co–Pu pairs at 3.63 Å, none at 3.83 Å and all of the Pu–Pu pairs at 3.99 Å", "energy_meV_per_magnetic_atom": 12.8}, {"order": "Co opposed to Pu (spins opposed in all of the Co–Pu pairs at 3.63 Å, all at 3.83 Å and none of the Pu–Pu pairs at 3.99 Å)", "energy_meV_per_magnetic_atom": 44}, {"order": "spins opposed in half of the Co–Pu pairs at 3.63 Å, all at 3.83 Å and all of the Pu–Pu pairs at 3.99 Å", "energy_meV_per_magnetic_atom": 50}]}, "ground_state": {"method": "r²SCAN+U", "program": "dft", "energy_above_hull_meV_per_atom": 94}, "notes_on_the_results": {"notes": ["By their coarse meshes of k-points, the list's energies can be several meV off.", "The pairs that O bridges at over 140° are Co–O–Pu at 3.83 Å (146°); and Pu–O–Pu at 3.99 Å (145°).", "This is the lowest state found from 11 collinear starts. The list's distances and energies, per Co or Pu atom, are from rougher runs with fewer k-points, on the structure relaxed from parallel spins. With the two compared states relaxed and with the full k-points, the best other state lies 3.9 meV per Co or Pu atom higher. The list leaves out further states, from +19.5 up.", "The electrons with a U may settle in several states, and this is the lowest that a search found in this cell."]}}